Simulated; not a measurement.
{"formula": "Bi2SeS2", "space_group": "Immm", "property": "spin–orbit splittings at the band edges", "method": {"name": "r²SCAN with spin–orbit coupling", "program": "dft", "known_error": "In our tests on 11 semiconductors with no atom heavier than tellurium, r²SCAN's split-off energies were typically 5% under the measured ones (in Carrier and Wei, arXiv:cond-mat/0403409), while its gaps are usually too narrow, and its spin splittings have had only one test against measurement (Sakano et al., arXiv:1205.3005)."}, "notes": ["The bands, and so the gap, were made self-consistent with spin–orbit coupling, with no atom moved.", "The crystal has an inversion, which with time reversal keeps every level twofold, so no band's spins are split.", "Coordinates of k are in the reciprocal axes of the conventional cell.", "The remaining notes are on the crystal's structure and ground state.", "The ground state's two gaps alone don't show whether spin–orbit coupling has inverted the bands.", "Without spin–orbit coupling, the gap in r²SCAN+rVV10 of a compound of Pb, Bi or Po can be far wider than the real one, as it is in PbTe and Bi₂Te₃.", "With spin–orbit coupling a gap in r²SCAN+rVV10 is usually too narrow, unless the bands are inverted, so it needn't be nearer the real one than the gap without."], "caution": "Some of these results are doubtful; see the notes after them.", "values": {"r²SCAN_gap_without_the_coupling_eV": 1.07, "r²SCAN_gap_with_the_coupling_eV": 0.32, "valence_top_at": "near k = (0, 0.56, 0)", "conduction_bottom_at": "near k = (0, 0.58, 0)", "valence_spin_splitting_meV": 0, "valence_spin_splitting_coefficient_α_eV_Å": 0, "conduction_spin_splitting_meV": 0, "conduction_spin_splitting_coefficient_α_eV_Å": 0}, "structure": {"cell": {"a": 4.084, "b": 5.56, "c": 12.974}, "sites": [["Bi", "4i", 0, 0, 0.1607], ["Se", "2b", 0, 0.5, 0.5], ["S", "4j", 0.5, 0, 0.3082]], "relaxed_in": "r²SCAN+rVV10", "starting_structure": "a calculated one from the Open Quantum Materials Database"}, "ground_state": {"method": "r²SCAN+rVV10", "program": "dft", "energy_above_hull_meV_per_atom": 81, "magnetic_order": "none"}, "notes_on_the_results": {"notes": ["In so narrow a gap the coupling may have inverted the bands, which this calculation doesn't check.", "Without the coupling, neither edge is a threefold level that lies clear of the other bands, so no split-off energy is given.", "The remaining notes are on the crystal's structure and ground state.", "The crystal's relaxation began in space group Pnnm with 10 atoms in the primitive cell, and ended within 0.03 Å of the higher symmetry of space group Immm.", "Another structure of this formula, one built by analogy with a form of Bi₂Te₂Se, in space group R-3m, lies 39 meV per atom below the crystal."]}, "run_times": {"this_property": ["r²SCAN single point, 2 runs (5 atoms): 11 s (64 k-points) and 11 s (243 k-points) on 4 vCPUs (AMD EPYC).", "r²SCAN single point with band energies, 5 runs (5 atoms, 64 k-points): from 8 s (bands at 17 k-points) to 17 s (bands at 98 k-points) on 4 vCPUs (AMD EPYC), summing to 55 s.", "r²SCAN+SOC single point with band energies (5 atoms, 64 k-points, with a search for the band edges over many further k-points): 8 s on 16 vCPUs (AMD EPYC).", "Together these used 7.3 vCPU-minutes."]}}